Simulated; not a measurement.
{"formula": "CaIrGe3", "space_group": "I4mm", "property": "phonon-limited electrical resistivity", "method": {"name": "Harmonic phonons and their coupling to the electrons by linear response in PBEsol, with spin–orbit coupling, and then the Boltzmann equation, whose result our own script scales to the converged plasma energy", "program": "dft", "known_error": "In our tests on 16 heavy metals it gave 0.6 to 1.3 times the measured resistivities, and typically 0.85 times."}, "notes": ["The mesh of phonons stands for a supercell 12 Å wide. The electrons' smearing of 0.4 eV, with which the phonons were calculated, can hide a weak charge-density wave. For the sums over the Fermi surface, the phonons and their coupling were interpolated onto a much denser mesh.", "The resistivity that is given without an axis is the inverse of the conductivity's mean over directions, the mean free path is a mean too, and the plasma energy a root mean square.", "In our tests on 19 superconductors, which were without spin–orbit coupling, λ in PBEsol missed the value inferred from experiment by a factor of 1.4 on average.", "It's in PBEsol since we don't run r²SCAN's linear response with spin–orbit coupling."], "caution": "Some of these results are doubtful; see the notes after them.", "structure": {"cell": {"a": 4.413, "c": 10.004}, "sites": [["Ca", "2a", 0, 0, 0], ["Ir", "2a", 0, 0, 0.3511], ["Ge", "2a", 0, 0, 0.5877], ["Ge", "4b", 0, 0.5, 0.245]], "relaxed_in": "r²SCAN", "starting_structure": "a calculated one, made by putting other elements into a structure from the Materials Project or the Crystallography Open Database and relaxing it with the learned potential PET-OMat"}, "values": {"resistivity_300K_microohm_cm": 33, "resistivity_by_axis_300K_microohm_cm": {"a": 39, "c": 25}, "resistivity_rise_300K_percent_per_K": 0.35, "resistivity_77K_microohm_cm": 5.9, "resistivity_of_8nm_wire_along_best_of_three_axes_300K_microohm_cm": 37, "current_weighted_mean_free_path_300K_nm": 6.5, "drude_lifetime_300K_fs": 9.3, "electronic_thermal_conductivity_by_wiedemann_franz_300K_W_per_m_K": 22, "plasma_energy_eV": 4.0, "plasma_energy_by_axis_eV": {"a": 3.6, "c": 4.7}, "root_mean_square_fermi_speed_1e6_m_per_s": 0.59, "states_of_both_spins_at_fermi_level_per_eV_per_atom": 0.33, "electron_phonon_coupling_lambda": 0.47, "transport_electron_phonon_coupling": 0.46, "phonon_energy_below_which_half_of_the_transport_coupling_lies_meV": 13, "phonon_energy_below_which_half_of_the_resistivity_at_77K_lies_meV": 11}, "ground_state": {"method": "r²SCAN", "program": "dft", "energy_above_hull_meV_per_atom": 1, "magnetic_order": "none"}, "notes_on_the_results": {"notes": ["The values aren't for the structure given, but for the one to which it relaxes again in PBEsol without spin–orbit coupling, where its volume is 1.3% smaller.", "In μΩ cm, the resistivity is 1207 times the transport coupling, λ_tr, over the square of the plasma energy in eV, times 0.97 for how fully 300 K excites the phonons, and times 0.99 for the rest: the current favours the states that scatter least, and the bands change within kT of the Fermi level. The rise with temperature and the value at 77 K are by Ziman's formula, which at 77 K lay 10 to 80% above the full Boltzmann equation in our tests.", "The wire is a square one along c, the best of three directions at right angles, whose walls scatter every electron diffusely. Wires in other directions may differ: in our two tests on cubic metals, they gave up to 7% more in NiAl, and about twice as much in ReO₃.", "The mean free path isn't scaled to the converged plasma energy, and its convergence with the mesh for the Fermi surface wasn't checked. With an eighth of the points on the mesh for the Fermi surface, the resistivity comes out within 1%, and the wire's differs by under 1%. The full mesh's density of states is within 3% of the converged one. The phonons' own mesh wasn't refined. At q = (0.5, 0, 0.5) in the reciprocal axes of the cell that is given, where a distortion would double the primitive cell, the phonons are merely interpolated, so an instability there could be missed."]}, "run_times": {"this_property": ["PBEsol single point, 2 runs (5 atoms): 3 s (5×5×5 k-mesh) and 7 s (972 k-points) on 4 vCPUs (AMD EPYC).", "PBEsol relaxation (5 atoms, 400 k-points, 5 steps): 8 s on 4 vCPUs (AMD EPYC).", "PBEsol+SOC DFPT electron–phonon coupling with its ground state, Boltzmann resistivity and Eliashberg equations (5 atoms, 432 k-points, 16-point q-mesh, 8,192-point fine k- and q-mesh): 70 min on 60 vCPUs (Intel Xeon).", "Together these used 70 vCPU-hours."]}}